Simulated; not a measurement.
{"formula": "CsTaSBr4", "space_group": "C2", "property": "band gap", "method": {"name": "HSE06, without phonons or spin–orbit coupling, but for the values that name the coupling", "program": "dft", "known_error": "We have no test on such crystals, and in our tests on other compounds of early transition metals HSE06 was usually wider than the measured gap, mostly an edge of absorption, by 0.4 to 1.0 eV."}, "notes": ["HSE06's band edges were sought on its k-mesh, at points where the ground state's bands lie at or near their edges, and where its own levels pointed to a narrower gap. So a place that symmetry doesn't fix is usually taken from those bands, and is only rough.", "The change that spin–orbit coupling makes to the gap is from HSE06 made self-consistent with it.", "Coordinates of k are in the reciprocal axes of the conventional cell."], "caution": "The crystal's structure or ground state is in some doubt; see the notes after the results.", "structure": {"cell": {"a": 11.948, "b": 5.401, "c": 7.434, "beta": 110.2}, "sites": [["Cs", "2a", 0, 0, 0], ["Ta", "2b", 0, 0.4136, 0.5], ["S", "2b", 0, 0.0142, 0.5], ["Br", "4c", 0.1509, 0.5077, 0.3432], ["Br", "4c", 0.1601, 0.5087, 0.8203]], "relaxed_in": "r²SCAN+rVV10", "starting_structure": "a calculated one, made by putting other elements into a structure from the Materials Project or the Crystallography Open Database and relaxing it with the learned potential PET-OMat"}, "values": {"band_gap_eV": 3.07, "gap_type": "indirect", "valence_top_at": "near k = (0.11, 0.58, −0.07)", "conduction_bottom_at": "zone-boundary point k = (1, 0, 0)", "least_direct_gap_eV": 3.24, "least_direct_gap_at": "near k = (1, 0.37, 0)", "band_gap_with_spin_orbit_eV": 3.01, "least_direct_gap_with_spin_orbit_eV": 3.18}, "ground_state": {"method": "r²SCAN+rVV10", "program": "dft", "energy_above_hull_meV_per_atom": 26, "band_gap_eV": 2.36, "band_gap_with_spin_orbit_eV": 2.3, "magnetic_order": "none"}, "notes_on_the_results": {"notes": ["The remaining notes are on the crystal's structure and ground state.", "The crystal's strongest bonds, judged by their lengths, formed layers before its relaxation, and now form a three-dimensional network."]}, "run_times": {"this_property": ["HSE06 single point with band energies, 2 runs (7 atoms): 9 s (18 k-points, bands at 3 k-points) and 12 s (36 k-points, bands at 5 k-points) on 16 vCPUs (AMD EPYC).", "HSE06+SOC single point with band energies (7 atoms, 18 k-points, bands at 3 k-points): 45 s on 16 vCPUs (AMD EPYC).", "Together these used 18 vCPU-minutes."]}}